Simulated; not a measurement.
{"formula": "Y2BiWO8", "space_group": "Cmmm", "property": "orbital make-up of the electronic states", "method": {"name": "r²SCAN, with Löwdin's projections of the states", "program": "our DFT code", "known_error": "In our tests on 61 crystals, our DFT code and VASP agreed within 0.05 eV on a centre and 1 point on a share nine times in ten, but another choice of orbitals often changes a share by 10 to 60% of itself, and typically moves a centre by 0.1 eV, or by 0.3 for an early metal's d and 0.7 for a metal's p."}, "notes": ["Our DFT code projects the states on free atoms' orbitals, made orthogonal by Löwdin's method, and our own script averages over energy, so counts and shares are approximate.", "A shell's centre is the mean energy of the middle 80% of its filled states, over all its element's atoms, and its marks are the means around their 10% and 90% points. Its count includes its share of the bonds, so a formally empty shell has one too.", "What a shell has below the lowest energy that is counted, as in the 2s bands of N, O and F, is left out, so its count can be short.", "Energies are from the Fermi level, and states are counted down to −12 eV, or −17 for Bi 6s. A shell may have gaps between its marks, so its centre is a mean and needn't be a level. Weight in a distant band can pull a mark far out, and the centre too.", "Densities of states are of both spins, and are converged to about 5%, except beside narrow peaks and in dips. Those at the Fermi level are averaged over about 0.1 eV, so beside a steep edge they take in its tail.", "The rest of the states lies in shells that aren't named, such as most elements' outer s, or in no orbital, as between the atoms. Most metals' empty p shells aren't projected on, so their neighbours' counts and shares take in part of that weight.", "The d shell of Y is wide enough to take in part of the neighbours' states, so its weight in the filled states and at the Fermi level can be too high.", "These states are calculated without spin–orbit coupling, which would split Bi 6p and W 5d."], "structure": {"cell": {"a": 6.952, "b": 7.158, "c": 6.751}, "sites": [["Y", "4k", 0, 0, 0.2575], ["Bi", "2b", 0.5, 0, 0], ["W", "2c", 0.5, 0, 0.5], ["O", "4g", 0.1944, 0, 0], ["O", "4h", 0.2252, 0, 0.5], ["O", "8n", 0, 0.3185, 0.2854]], "relaxed_in": "r²SCAN", "starting_structure": "a calculated one from the Alexandria database"}, "values": {"filled_shells": {"Y 4d": {"electrons_per_atom": 1.1, "centre_eV": -3.39, "lower_mark_eV": -5.5, "upper_mark_eV": -1.8}, "Bi 6s": {"electrons_per_atom": 1.5, "centre_eV": -8.78, "lower_mark_eV": -9.8, "upper_mark_eV": -0.9}, "Bi 6p": {"electrons_per_atom": 1.1, "centre_eV": -4.6, "lower_mark_eV": -5.8, "upper_mark_eV": -2.8}, "W 5d": {"electrons_per_atom": 3.0, "centre_eV": -4.92, "lower_mark_eV": -5.8, "upper_mark_eV": -2.9}, "O 2p": {"electrons_per_atom": 4.9, "centre_eV": -2.92, "lower_mark_eV": -5.3, "upper_mark_eV": -1.4}}, "states_at_the_fermi_level_per_eV_per_atom": 0.15, "mean_states_per_eV_per_atom_in_ranges_from_the_fermi_level": {"−1.5 to 0 eV": 0.3, "−0.3 to 0 eV": 0.14, "0 to 0.3 eV": 0.14, "0 to 1.5 eV": 0.056}, "shares_at_the_fermi_level_percent": {"O 2p": 59, "Bi 6s": 21, "W 5d": 11, "Y 4d": 4, "Bi 6p": 1, "the rest": 5}, "states_at_the_fermi_level_per_eV_per_atom_of_its_element": {"Y 4d": 0.033, "Bi 6s": 0.38, "Bi 6p": 0.02, "W 5d": 0.2, "O 2p": 0.14}}, "ground_state": {"method": "r²SCAN", "program": "our DFT code", "energy_above_hull_meV_per_atom": 131, "magnetic_order": "none"}, "notes_on_the_results": {"notes": ["Within 1.5 eV of the Fermi level the density of states, per eV and atom and averaged over about 0.1 eV, is highest (0.89) at −1.35 eV. Within 1.5 eV of the Fermi level it is lowest (0.000) at the upper end of that range.", "The remaining notes are on the crystal's structure and ground state.", "The ground state's Fermi level lies about 0.9 eV below a gap of about 1.2 eV, with 1 hole between them for every 12 atoms."]}, "run_times": {"this_property": ["Our DFT code, r²SCAN single point with density of states (12 atoms, 294 k-points, 1,690-point k-mesh for the density of states): 16 s on 16 vCPUs (AMD EPYC)."]}}